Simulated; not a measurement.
{"formula": "SrPdAl11", "space_group": "C2/m", "property": "optical response and colour of a metal", "method": {"name": "r²SCAN", "program": "dft", "known_error": "In our tests on 21 metals, its reflectance near 633 nm missed the measured one by 4 percentage points in the median, but by 19 to 28 in copper, TiN and AuAl₂, and in an earlier test by 38 in VN."}, "notes": ["The spectrum is that of independent particles, without local fields or spin–orbit coupling. The free electrons' damping isn't calculated, but taken as 0.1 eV. The transitions between bands are smeared by 0.1 eV, and their lifetimes, which would smooth peaks and dips, are left out.", "A reflectance is a flat surface's at normal incidence, and the colour is that of its mirror reflection in daylight. They and ε are means over polarisations. The film is free-standing and has that mean ε, and the sunlight is AM1.5G. The sphere is far smaller than the wavelength, and a value for a range is a mean over photon energy.", "The lowest plasmon is taken as the first energy at which ε₁ rises through zero with an ε₂ under 2, or under 5 if that zero is sharp. The strongest peak of energy loss can lie far higher. Over 8 eV ε₁ often grazes zero, so the plasmon can be many eV wide, and another zero could have counted. Its energy hasn't been tested against measurement."], "structure": {"cell": {"a": 5.21, "b": 12.895, "c": 7.245, "beta": 109.6}, "sites": [["Sr", "2a", 0, 0, 0], ["Pd", "2d", 0, 0.5, 0.5], ["Al", "2c", 0, 0, 0.5], ["Al", "4e", 0.25, 0.25, 0], ["Al", "8j", 0.1114, 0.3881, 0.2325], ["Al", "8j", 0.1725, 0.178, 0.3566]], "relaxed_in": "r²SCAN", "starting_structure": "a calculated one from the Alexandria database"}, "values": {"unscreened_plasma_energy_of_free_electrons_eV": 6.17, "least_unscreened_plasma_energy_over_polarisations_eV": 4.86, "polarisation_of_plasmon_and_onset": "in the direction in which the crystal conducts best", "lowest_plasmon_eV": 14.84, "interband_onset_eV": null, "reflectance_percent": {"450 nm": 78, "550 nm": 77, "633 nm": 77, "650 nm": 78}, "permittivity_at_633_nm": {"ε1": -25, "ε2": 30}, "interband_ε2": {"0.5 eV": 151, "0.75 eV": 104, "1 eV": 72, "1.25 eV": 58, "1.5 eV": 45, "2 eV": 29, "3 eV": 13, "5 eV": 3.6}, "plasmonic_quality_−ε1/ε2_at_633_nm": 0.85, "colour_CIELAB": {"L*": 90, "a*": 0, "b*": 0, "C*": 0}, "sunlight_absorbed_by_an_opaque_piece_percent": 21, "daylight_through_a_10_nm_film_percent": 12, "width_of_hyperbolic_range_eV": 0.0, "absorption_of_a_small_sphere_in_water_um2_per_um3": {"400 to 700 nm": 7.0, "700 to 1350 nm": 1.9}, "mean_interband_ε2_from_800_to_2500_nm": 80}, "ground_state": {"method": "r²SCAN", "program": "dft", "energy_above_hull_meV_per_atom": 53, "magnetic_order": "none"}, "notes_on_the_results": {"notes": ["The free electrons' plasma energy is 6.17 eV (7.5 at 32° from c, 5.9 at 12° from a and 4.9 along b). The plasmon is given for light polarised in the direction in which the crystal conducts best. With the transitions between bands, the lowest plasmon lies at 14.84 eV, where that polarisation's ε₁ rises through zero and ε₂, with the free electrons' part, is 0.23.", "For light polarised in the direction in which the crystal conducts best, the ε₂ of the transitions between bands is already over 1 at 0.3 eV, the lowest energy that is looked at, so no onset is given. A clear window, in which it stays under 1 just above the plasmon, is looked for only where the plasmon lies under 5 eV.", "At 633 nm, by axis, ε is −34 + 22i nearly perpendicular to the ab plane, −24 + 34i at 6° from a and −17 + 34i along b. Depending on the polarisation, the reflectance runs from 72 to 84%, a contrast of 13 points by the unrounded values.", "The absorption of a small sphere of it in water has no strong, clear peak between 0.5 and 5 eV, but rises to 80 μm² per μm³ by 5 eV. The sphere's plasmon needs ε₁ near −3.5 and a small ε₂."]}, "run_times": {"this_property": ["r²SCAN single point with independent-particle optics (13 atoms, 324 k-points, 112 bands, k·p interpolation between the k-points): 31 s on 16 vCPUs (AMD EPYC)."]}}